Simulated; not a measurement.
{"formula": "Y2SnP", "space_group": "R-3m", "property": "Mössbauer parameters", "of": {"nucleus": "119Sn"}, "method": {"name": "r²SCAN+rVV10", "program": "dft", "known_error": "In our tests its isomer shifts missed 27 measured ones by 0.12 mm/s on average, and its splittings were typically a quarter off, and too large for tin(II)."}, "notes": ["The parameters are for atoms at rest. Velocities are for the γ ray of 23.87 keV. The splitting has the sign of eQVzz, for the excited level's tabulated quadrupole moment Q of −132 mb (Stone, IAEA, INDC(NDS)-0833, 2021).", "The isomer shift is against CaSnO₃ or SnO₂, from the density at the nucleus by a straight line that is fitted to the measured shifts of 27 sites. How well it ranks similar crystals hasn't been tested.", "Spin–orbit coupling is left out, which can move the gradients at and beside Sn. In our tests it moved some heavy elements' by next to nothing, and Bi's in Bi₂Se₃ by over half."], "values": {"sites": {"Sn": {"isomer_shift_mm_per_s": 2.15, "quadrupole_splitting_mm_per_s": 2.48, "Vzz_1e21_V_per_m2": -29.9, "asymmetry": 0, "Vzz_axis": "along c"}}}, "structure": {"cell": {"a": 3.955, "c": 22.796}, "sites": [["Y", "6c", 0, 0, 0.2367], ["Sn", "3a", 0, 0, 0], ["P", "3b", 0, 0, 0.5]], "relaxed_in": "r²SCAN+rVV10", "starting_structure": "a calculated one from the Alexandria database"}, "ground_state": {"method": "r²SCAN+rVV10", "program": "dft", "energy_above_hull_meV_per_atom": 74, "magnetic_order": "none"}, "notes_on_the_results": {"notes": ["By Löwdin's projections, Sn's valence shell holds 1.47 s and 3.01 p electrons, of which the p orbital along the axis of Vzz holds 1.24 electrons, and the two across it 0.89 each on average. These counts move charge from anions to cations, so they compare only between sites with like neighbours, and to about 0.03 electron. In our tests such counts followed large changes of a gradient, but not always those of about 10%. In a few test crystals an s electron was worth about +3.6 mm/s of shift, and a p electron −0.4."]}, "run_times": {"this_property": ["r²SCAN+rVV10 single point with electric field gradients, 2 runs (4 atoms): 10 s (4,624 k-points) and 14 s (10,800 k-points) on 16 vCPUs (AMD EPYC).", "r²SCAN+rVV10 single point (4 atoms, 2,646 k-points): 25 s on 4 vCPUs (AMD EPYC).", "Together these used 8.1 vCPU-minutes."]}}